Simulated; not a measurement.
{"formula": "CoS2", "space_group": "Pa-3", "property": "the elastic constants, and the bulk, shear and Young's moduli", "method": {"name": "small strains, starting from the crystal as relaxed in RPBE", "program": "our DFT code", "run_in": "RPBE", "as_run": ["Our DFT code strained the relaxed crystal, in RPBE."], "in_general": "The cell is strained slightly along each independent direction, its atoms are relaxed, and the elastic constants are read from the stresses, in the ground state's own method and magnetic order. The moduli are Hill's means for a dense polycrystal at 0 K. They say how a perfect crystal gives at first, and nothing of when it yields or breaks. Our DFT code, VASP or ABINIT gives the forces and stresses, and our own scripts fit the constants to them. Outside our DFT code they also relax the atoms, and they correct VASP's stress for its cutoff.", "caveats": ["The ground state's runs didn't search the filling of the open d or f shell, so a state of lower energy, perhaps with a gap, may have been missed."]}, "notes": ["Our DFT code strained the relaxed crystal, in RPBE."], "values": {"bulk_modulus_in_GPa": 108, "shear_modulus_in_GPa": 65, "Young's_modulus_in_GPa": 162}, "structure": {"cell": {"a": 5.565}, "sites": [["Co", "4a", 0, 0, 0], ["S", "8c", 0.3887, 0.3887, 0.3887]], "relaxed_in": "RPBE", "starting_structure": "a measured one from the Crystallography Open Database"}, "notes_on_the_results": {"notes": ["Elastic constants in GPa (atoms relaxed under strains of about 2%): C₁₁ = 188, C₁₂ = 68.2, C₄₄ = 67.8.", "A polycrystal, by Hill's mean: bulk modulus 108 GPa, shear modulus 64.6 GPa, Young's modulus 162 GPa, Poisson's ratio 0.25."]}, "run_times": {"this_calculation": ["Our DFT code, RPBE relaxation in a fixed cell for the elastic constants, 3 runs (12 atoms, 12×12×12 k-mesh, spin-polarised): from 34 s (1 step) to 2.6 min (4 steps) on 16 vCPUs (AMD EPYC), summing to 5.8 min."]}}